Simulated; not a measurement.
{"formula": "Er3O2F5", "space_group": "Pnma", "property": "elastic stiffness", "method": {"name": "r²SCAN, from the stresses under strains of about 1% with the atoms relaxed, at 0 K", "program": "our DFT code", "known_error": "In our tests of r²SCAN on semiconductors and insulators without moments, the bulk modulus was typically 6% from the measured one (167 crystals), and the shear modulus 4%, mostly too high (57)."}, "notes": ["The constants are the independent ones, in Voigt's notation, with x along a and y in the plane of a and b.", "The first three moduli are a polycrystal's, as Hill's means of Reuss's and Voigt's bounds, and they give the sound speeds and the Debye temperature. The hydrostatic bulk modulus is a single crystal's, in the limit of zero pressure. The minimum conductivity is Cahill's estimate of what vibrations alone would carry in the same solid fully disordered, at high temperature, and isn't the crystal's.", "An elastically stable crystal can still have unstable vibrations.", "With 4f held in the core, any softening from those electrons' order or their response to a strain is left out. In our tests on 19 such crystals of trivalent lanthanides, eight of them elements, the bulk modulus was typically 4% from the measured one.", "The remaining notes are on the crystal's structure and ground state.", "Er is calculated as trivalent, with its 4f electrons held in the core, so their moment and levels are left out. Its PAW file is pslibrary's, regenerated with an added f projector that was set by agreement with VASP.", "The gap in r²SCAN is usually too narrow, but the 4f levels that are left out, above all Pr's and Tb's, can really lie inside a wide gap, and make the real one narrower still."], "structure": {"cell": {"a": 5.557, "b": 16.897, "c": 5.294}, "sites": [["Er", "4c", 0.2383, 0.25, 0.0415], ["Er", "8d", 0.1737, 0.0972, 0.4622], ["O", "8d", 0.0378, 0.6684, 0.7973], ["F", "4c", 0.1134, 0.25, 0.6385], ["F", "8d", 0.115, 0.5137, 0.7158], ["F", "8d", 0.1646, 0.6261, 0.3269]], "relaxed_in": "r²SCAN", "starting_structure": "a calculated one from the Materials Project"}, "values": {"bulk_modulus_GPa": 121, "shear_modulus_GPa": 56.4, "young_modulus_GPa": 147, "poisson_ratio": 0.3, "elastically_stable": true, "elastic_constants_GPa": {"C11": 230, "C12": 73.1, "C13": 98.0, "C22": 187, "C23": 73.2, "C33": 193, "C44": 33.6, "C55": 82.0, "C66": 57.4}, "density_g_per_cm3": 8.4, "hydrostatic_bulk_modulus_GPa": 120, "bulk_modulus_bounds_GPa": [120, 122], "shear_modulus_bounds_GPa": [53.8, 59.0], "universal_anisotropy_index": 0.5, "bulk_over_shear_modulus": 2.15, "young_moduli_along_x_y_z_GPa": [173, 152, 140], "linear_compressibilities_along_x_y_z_per_TPa": [2.04, 3.43, 2.85], "longitudinal_sound_speed_km_per_s": 4.83, "transverse_sound_speed_km_per_s": 2.59, "mean_sound_speed_km_per_s": 2.89, "debye_temperature_K": 372, "minimum_lattice_thermal_conductivity_W_per_m_K": 1.0}, "ground_state": {"method": "r²SCAN", "program": "our DFT code", "energy_above_hull_meV_per_atom": 0, "magnetic_order_without_4f_moments": "none"}, "run_times": {"this_property": ["Our DFT code, r²SCAN relaxation in a fixed cell for the elastic constants, 7 runs (40 atoms, 36 k-points): from 18 s to 1.8 min (both of those: 4 steps) on 16 vCPUs, summing to 4.9 min."]}}